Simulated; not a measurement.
{"series": "Guests making the same hops into vacancies of amorphous Zr₆₁Ni₃₉, in which only the guest changes", "guest": "Au", "host": "amorphous Zr₆₁Ni₃₉", "what": "One Au atom on a site of Ni or Zr, hopping into a vacancy of that site's element beside it. A real glass needn't diffuse by vacancies, which can close up, above all when it's warm.", "method": "Plane-wave PAW DFT in our DFT code, in neutral cells at the host's own lattice, with a Gaussian smearing of 0.1 eV and no vibrational terms. r²SCAN relaxed the atoms to about 0.025 eV/Å, and ran climbing-image elastic bands to 0.06, at the one k-point (¼, ¼, ¼) and without the program's default test that a top has only one unstable direction. Its energies are single points with a search for lower electronic states, on a shifted 2×2×2 mesh, with a smooth cutoff centred on 510 eV, and are extrapolated to no smearing. PBEsol and RPBE have the same structures, scaled to the host's volume in that functional, with no relaxation or search of their own, so a very low barrier can come out negative. They start from r²SCAN's state, or for a foreign guest from V to Ni afresh, with a moment on it.", "search": "The learned potential PET-MAD-S 1.6 tried 24 random vacancies, each with up to three of its nearest like atoms. 14 stayed open at both ends of a hop with a barrier, and each took its easiest such hop. r²SCAN ran 12 of them for the host's own atom, and these are among those that it confirmed. So they aren't a fair sample of all its sites, and probably favour that atom over a guest. A guest starts from that atom's band. The potential also relaxed three bowed paths for it, and r²SCAN ran the lowest that went another way, if that was about as low. Other neighbours' hops, and the vacancy's way back round the guest, weren't tried.", "definitions": "The substitution energy is that of exchanging a host atom for the guest, with both elements as reservoirs. It and the binding count from any lower state to which the host relaxed once its atom was put back (host_settled_by_eV). A vacancy's formation energy is against its own element too. The binding is positive where the guest makes the vacancy cheaper to form. The barrier is the path's top over its start. The activation over the host's own atom is the guest's barrier, less that atom's on the same hop and less the binding. An element's reference is its crystal, relaxed in each functional: face-centred cubic Au; face-centred cubic Ni (μB an atom: 0.7 in r²SCAN, 0.6 in PBEsol, 0.7 in RPBE); hexagonal close-packed Zr. A rate is (kT/h) exp(−barrier/kT), with that prefactor assumed, for a guest that is already at the start. It ignores the hop back, and so is no rate of diffusion. Neighbours lie within 0.45 Å of the sum of the two covalent radii. Charges and volumes are Bader's, and are null where the program warned of unstable basins at or beside the guest, and for Be, whose charges proved erratic. Moments are Hirshfeld's, and in a host that is otherwise no magnet a small one on the cell alone may be an artefact. atoms_near lists those within 3.6 Å of the guest, by their x, y and z from it in Å. band is at the one k-point, and gives each image's distance of the guest from its start in Å, and its energy in eV. Of the other bands, an unfinished one was usually stopped as too high, so its top is no saddle, and one to no well ends under 0.05 eV below its top. band's_warnings are the program's own codes. estimated_change_at_a_relaxed_volume_eV comes from the pressures and the bulk modulus, and isn't included in any value.", "lab_check": "This missed its check. In 14 cases in glasses of metals alone, changes between guests in the main method's mean activation over the host's own atom were set against those in measured activation energies of diffusion (Hahn et al., 1987; Dörner and Mehrer, 1991; Sharma et al., 1994; Faupel et al., 2003). They were off by a mean of 0.28 eV, or 99% of their measured size, and 3 of the 6 over 0.3 eV had the right sign. No barrier, binding, substitution energy or vacancy's energy was checked by itself.", "known_errors": "Sites differ, and one guest's barriers in one host scatter by a median 60% of their mean. A missed path leaves a barrier too high. Twice as many bowed paths from another seed moved 48 barriers by a mean of 0.000 eV (0.0% of their mean size). Going from the one k-point to the mesh moved 1309 barriers of voids and vacancies by a mean of 0.05 eV (5% of their mean size), and a 3×3×3 mesh then moved 16 voids' barriers by a mean of 0.02 eV (1% of their mean size). VASP's r²SCAN, on the same structures, differed from 23 barriers by a mean of 0.005 eV (0.5% of their mean size). The test of a top's order left 13 voids' barriers unchanged, 12 of them in metallic glasses. Three more, in trial cells of nitrides, gave no comparison, as the repeat found a lower start. No larger cell was tried.", "the_host": {"cells": "3 periodic cells with no surface, chosen from four or five for a low energy and no strong Bragg peak, though so small a cell can be partly ordered or demixed. Learned potentials quenched them from the melt (NEP89, under 1 GPa, at about 1 and 2 K/ps). The learned PET-MAD-S 1.6 annealed each briefly and kept whichever of 530 or more local disturbances, swaps of unlike atoms among them, lowered it, and r²SCAN relaxed it to about zero stress. Such a glass can still settle further, and a deposited film can be more porous, less pure or crystalline.", "atoms_in_a_cell": {"Ni": 39, "Zr": 61}, "in_r²SCAN_without_spin": {"density_g_cm3": 7.21, "one_cell's_rough_bulk_modulus_GPa": 120, "states_at_the_Fermi_level_per_eV_and_atom": 0.94}}, "over_the_hops": {"on_Ni_sites": {"substitution_energy_eV": {"count": 2, "mean": {"r²SCAN": -0.32, "PBEsol": -0.23, "RPBE": -0.16}, "r²SCAN's_range": [-0.4, -0.23], "r²SCAN's_standard_error": 0.08, "methods'_agreement_beyond_0.05_eV": {"on_each_member's_sign": {"agree": 1, "disagree": 0, "too_close_to_tell": 1}, "on_each_pair's_order": {"agree": 1, "disagree": 0}}}, "binding_to_the_vacancy_eV": null, "barrier_eV": null, "activation_over_the_host's_own_atom_eV": null}, "on_Zr_sites": {"substitution_energy_eV": {"count": 2, "mean": {"r²SCAN": -0.36, "PBEsol": -0.3, "RPBE": -0.26}, "r²SCAN's_range": [-0.6, -0.11], "r²SCAN's_standard_error": 0.25, "methods'_agreement_beyond_0.05_eV": {"on_each_member's_sign": {"agree": 1, "disagree": 0, "too_close_to_tell": 1}, "on_each_pair's_order": {"agree": 1, "disagree": 0}}}, "binding_to_the_vacancy_eV": null, "barrier_eV": {"count": 1, "mean": {"r²SCAN": 1.62, "PBEsol": 1.72, "RPBE": 1.32}, "methods'_agreement_beyond_0.05_eV": {"on_each_member's_sign": {"agree": 1, "disagree": 0}}}, "activation_over_the_host's_own_atom_eV": null}}, "hops": [{"hop": 1, "cell": 1, "between_sites_of": "Zr", "no_barrier": "Beside this guest, a host atom (Zr) moved into the vacancy, so the guest doesn't make this hop.", "no_binding": "The vacancy didn't stay open beside this guest.", "substitution_energy_eV": {"r²SCAN": -0.6, "PBEsol": -0.63, "RPBE": -0.49}, "barrier_of_the_host's_own_atom_eV": {"r²SCAN": 0.14, "PBEsol": 0.19, "RPBE": 0.21}, "vacancy's_formation_energy_with_no_guest_eV": {"r²SCAN": 3.42, "PBEsol": 3.39, "RPBE": 3.04}, "in_r²SCAN": {"with_no_vacancy": {"distance_from_the_site_Å": 0.2, "neighbours": {"Ni": {"count": 4, "shortest_Å": 2.67, "mean_Å": 2.77}, "Zr": {"count": 9, "shortest_Å": 3.0, "mean_Å": 3.11}}, "charge_e": null, "moment_μB": 0.0}, "at_the_start": {"neighbours": {"Ni": {"count": 3, "shortest_Å": 2.66, "mean_Å": 2.7}, "Zr": {"count": 8, "shortest_Å": 2.98, "mean_Å": 3.09}}, "charge_e": -1.44, "volume_Å³": 25.7, "moment_μB": 0.0}}}, {"hop": 2, "cell": 1, "between_sites_of": "Ni", "no_barrier": "The guest hardly rests at its start, as its path rises by under 0.05 eV, on the band or in the single points.", "no_binding": "The pair falls from its start with hardly any barrier, so that is no resting place.", "substitution_energy_eV": {"r²SCAN": -0.23, "PBEsol": -0.11, "RPBE": -0.05}, "barrier_of_the_host's_own_atom_eV": {"r²SCAN": 0.19, "PBEsol": 0.18, "RPBE": 0.12}, "vacancy's_formation_energy_with_no_guest_eV": {"r²SCAN": 1.57, "PBEsol": 1.57, "RPBE": 1.56}, "in_r²SCAN": {"with_no_vacancy": {"distance_from_the_site_Å": 0.1, "neighbours": {"Ni": {"count": 3, "shortest_Å": 2.54, "mean_Å": 2.58}, "Zr": {"count": 9, "shortest_Å": 2.8, "mean_Å": 3.08}}, "charge_e": -1.59, "volume_Å³": 23.9, "moment_μB": 0.0}, "at_the_start": {"neighbours": {"Ni": {"count": 2, "shortest_Å": 2.54, "mean_Å": 2.57}, "Zr": {"count": 9, "shortest_Å": 2.75, "mean_Å": 3.07}}, "charge_e": -1.7, "volume_Å³": 26.0, "moment_μB": 0.0, "atoms_near": "Ni -0.46 1.66 -1.87; Ni -1.65 0.50 1.95; Zr 2.00 -1.49 1.17; Zr -0.19 2.58 1.01; Zr -2.61 -1.07 0.20; Zr -0.09 -2.76 -0.68; Zr 1.56 -0.22 -2.42; Zr -1.68 -0.44 -2.72; Zr 2.81 1.70 0.08; Zr -2.83 2.03 -0.56; Zr -0.66 -1.72 3.04"}}}, {"hop": 3, "cell": 2, "between_sites_of": "Ni", "no_barrier": "The guest hardly rests at its start, as its path rises by under 0.05 eV, on the band or in the single points.", "no_binding": "The pair falls from its start with hardly any barrier, so that is no resting place.", "substitution_energy_eV": {"r²SCAN": -0.4, "PBEsol": -0.34, "RPBE": -0.27}, "barrier_of_the_host's_own_atom_eV": {"r²SCAN": 0.38, "PBEsol": 0.34, "RPBE": 0.27}, "vacancy's_formation_energy_with_no_guest_eV": {"r²SCAN": 1.36, "PBEsol": 1.5, "RPBE": 1.47}, "in_r²SCAN": {"with_no_vacancy": {"distance_from_the_site_Å": 0.1, "neighbours": {"Ni": {"count": 3, "shortest_Å": 2.67, "mean_Å": 2.84}, "Zr": {"count": 8, "shortest_Å": 2.77, "mean_Å": 2.93}}, "charge_e": -1.76, "volume_Å³": 25.1, "moment_μB": 0.0}, "at_the_start": {"neighbours": {"Ni": {"count": 2, "shortest_Å": 2.92, "mean_Å": 2.94}, "Zr": {"count": 8, "shortest_Å": 2.76, "mean_Å": 2.92}}, "charge_e": null, "moment_μB": 0.0, "atoms_near": "Zr -1.55 2.09 -0.94; Zr 0.83 -2.20 1.48; Zr 2.27 0.93 1.36; Zr -1.22 -0.91 -2.42; Zr 1.57 0.70 -2.29; Ni 0.97 2.68 -0.64; Zr -2.80 -0.55 0.66; Ni -0.16 2.44 1.69; Zr -0.89 0.31 2.96; Zr 1.74 -2.28 -1.65; Ni 3.20 -1.40 0.38"}}}, {"hop": 4, "cell": 3, "between_sites_of": "Zr", "no_binding": "Beside the vacancy the guest led to an arrangement that is lower for the host's own atom too, and that gain would count as binding.", "doubts": ["Some of these results are doubtful; see the notes after them."], "barrier_eV": {"r²SCAN": 1.62, "PBEsol": 1.72, "RPBE": 1.32}, "end_over_start_eV": {"r²SCAN": -0.42, "PBEsol": -0.51, "RPBE": -0.54}, "substitution_energy_eV": {"r²SCAN": -0.11, "PBEsol": 0.03, "RPBE": -0.02}, "barrier_of_the_host's_own_atom_eV": {"r²SCAN": 0.6, "PBEsol": 0.61, "RPBE": 0.62}, "log10_of_the_hop's_rate_per_s": {"100 °C": {"r²SCAN": -8.9, "PBEsol": -10.3, "RPBE": -4.9, "spread": 5.4}, "400 °C": {"r²SCAN": 1.0, "PBEsol": 0.3, "RPBE": 3.3, "spread": 3.0}}, "in_r²SCAN": {"with_no_vacancy": {"distance_from_the_site_Å": 0.1, "neighbours": {"Ni": {"count": 5, "shortest_Å": 2.6, "mean_Å": 2.69}, "Zr": {"count": 7, "shortest_Å": 2.95, "mean_Å": 3.14}}, "charge_e": -1.2, "volume_Å³": 23.6, "moment_μB": 0.0}, "at_the_start": {"neighbours": {"Ni": {"count": 5, "shortest_Å": 2.53, "mean_Å": 2.63}, "Zr": {"count": 8, "shortest_Å": 2.81, "mean_Å": 3.13}}, "charge_e": null, "moment_μB": 0.0}, "at_the_top": {"neighbours": {"Ni": {"count": 3, "shortest_Å": 2.5, "mean_Å": 2.55}, "Zr": {"count": 6, "shortest_Å": 2.72, "mean_Å": 3.07}}, "charge_e": -1.18, "volume_Å³": 25.4, "moment_μB": 0.0, "atoms_near": "Ni -0.44 1.28 -2.11; Ni -2.25 -0.90 0.71; Ni 2.07 -0.50 1.50; Zr 2.31 0.75 -1.22; Zr -0.42 -0.31 2.73; Zr -2.65 1.34 -0.62; Zr 0.85 -2.78 0.89; Zr -0.03 3.32 -0.56; Zr 2.39 2.01 1.50; Ni 1.05 -0.21 -3.37"}, "moving_most_across_the_top": "the guest", "at_the_end": {"neighbours": {"Ni": {"count": 4, "shortest_Å": 2.55, "mean_Å": 2.63}, "Zr": {"count": 5, "shortest_Å": 2.73, "mean_Å": 2.86}}, "charge_e": -1.39, "volume_Å³": 24.1, "moment_μB": 0.0}, "jump_Å": 3.19, "neighbours_left_behind": 9, "other_atoms_that_moved_over_1_Å": ["Ni 2.7", "Zr 2.6"], "band": [[0.0, 0.0], [0.0, 0.03], [2.5, 1.69], [3.6, 1.33], [4.3, 0.64], [3.7, 0.39], [3.3, -0.2], [3.2, -0.34]], "band_ended_unconverged_with_forces_eV_Å": {"at_its_top": 0.073, "largest": 0.092}, "other_bands'_tops_eV": ["1.72"], "moved_with_spin": false, "rise_in_the_cell's_pressure_from_start_to_top_GPa": 0.79, "estimated_change_at_a_relaxed_volume_eV": {"barrier": 0.09}}, "notes_on_the_results": {"doubts": ["At the start, a host atom lies over 1 Å from its place in the hop of the host's own atom.", "At the end, a host atom lies over 1 Å from its place in the hop of the host's own atom."]}}], "run_times": ["r²SCAN relaxations and elastic bands in our DFT code, for a hop into a vacancy, 8 runs (99 atoms): 30 to 331 s each on one H200.", "searches for lower electronic states, and single points in r²SCAN, PBEsol and RPBE, in our DFT code, 13 runs (99 to 100 atoms): 46 to 157 s each on one H200.", "a search for paths on the learned potential PET-MAD-S 1.6, 4 runs (99 atoms): 376 to 605 s each on 4 vCPUs (AMD EPYC, Intel Xeon).", "r²SCAN relaxations in our DFT code, of a guest on the host's site, 4 runs (100 atoms): 12 to 18 s each on one H200.", "r²SCAN relaxation of an element's crystal in our DFT code, 3 runs (1 to 2 atoms): 7 to 12 s each on 8 vCPUs (AMD EPYC).", "PBEsol relaxation of an element's crystal in our DFT code, 3 runs (1 to 2 atoms): 7 to 8 s each on 8 vCPUs (AMD EPYC).", "RPBE relaxation of an element's crystal in our DFT code, 3 runs (1 to 2 atoms): 7 to 9 s each on 8 vCPUs (AMD EPYC).", "searches for lower electronic states, and single points in r²SCAN, PBEsol and RPBE, in our DFT code, 2 runs (100 atoms): 48 to 51 s each on one H100."]}